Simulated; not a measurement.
{"formula": "Sr2Pd4ZnSb3", "space_group": "P-4m2", "property": "relaxed structure and formation energy", "method": {"name": "r²SCAN", "program": "dft", "known_error": "On compounds other than oxides and halides in our tests, it missed measured formation enthalpies by 0.06 eV per atom and volumes by 1.6% on average. Its competing phases and elements may have used any of our builds. Put on one zero, their energies agreed within 0.13 meV per atom in nine of ten, but about one magnetic run in fifty ended in another state."}, "notes": ["A learned potential took the relaxation's first steps, and DFT finished it. No distortion of lower symmetry was looked for, except any that an order of spins or orbitals brings, so the crystal may be unstable against one.", "The values with spin–orbit coupling rest on a further run, with no atom moved. All the others leave it out.", "The hull is built from a list of measured and predicted phases of these elements, in the same method. Most of those were relaxed by a learned potential and then loosely by DFT, which in a few left the potential's cell as it was.", "In our tests the cohesive energies of 22 transition metals missed by 0.4 eV per atom on average, and a compound carries its elements' errors in proportion.", "The states at the Fermi level are averaged over about 0.1 eV.", "A label such as Pd1 counts that element's sites, in the structure's order.", "Our list of phases has no other structure of this formula, so none was compared."], "values": {"formation_energy_eV_per_atom": -0.817, "energy_above_hull_meV_per_atom": 20, "cohesive_energy_eV_per_atom": 3.73, "band_gap_eV": 0.0, "states_at_fermi_level_per_eV_per_atom": 0.4, "unenhanced_sommerfeld_coefficient_mJ_per_K2_per_mol_of_atoms": 0.95, "density_g_per_cm3": 7.65, "volume_Å3_per_atom": 22.39, "magnetic_order": "none", "formation_energy_with_spin_orbit_eV_per_atom": -0.812, "band_gap_with_spin_orbit_eV": 0.0, "states_at_fermi_level_with_spin_orbit_per_eV_per_atom": 0.4, "dimensions_of_bonding": 3, "is_polar": false, "nearest_neighbours_Å": {"Pd–Sb": 2.62, "Pd–Zn": 2.62, "Sr–Pd": 3.47}, "neighbours": {"Sr": "8 Pd (4 at 3.47 and 4 at 3.56 Å), 6 Sb (4 at 3.48 and 2 at 3.53 Å) and 2 Zn at 3.53 Å [1 more Sb at 3.98 Å]", "Pd1 and Pd2": "4 Sb at 2.69 Å, 4 Pd at 3.26 Å and 4 Sr at 3.47 Å", "Pd3": "2 Zn at 2.62 Å, 3 Sb (2 at 2.62 and 1 at 2.64 Å) and 4 Sr at 3.56 Å", "Zn": "4 Pd at 2.62 Å, 4 Sb at 3.26 Å and 4 Sr at 3.53 Å", "Sb1": "4 Pd at 2.62 Å, 4 Zn at 3.26 Å and 4 Sr at 3.53 Å", "Sb2": "5 Pd (1 at 2.64 and 4 at 2.69 Å) and 4 Sr at 3.48 Å [1 more Sr at 3.98 Å]"}, "lowest_mixture_of_other_formulas": [{"formula": "Sr3Pd4Sb4", "space_group": "Immm", "share_of_atoms": 0.55, "formation_energy_eV_per_atom": -0.929, "structure_is_from": "Alexandria"}, {"formula": "SrPd2Sb2", "space_group": "P4/nmm", "share_of_atoms": 0.25, "formation_energy_eV_per_atom": -0.828, "structure_is_from": "the Materials Project"}, {"formula": "PdZn", "space_group": "P4/mmm", "share_of_atoms": 0.2, "formation_energy_eV_per_atom": -0.596, "structure_is_from": "the Materials Project"}], "energy_above_that_mixture_meV_per_atom": 20}, "structure": {"cell": {"a": 4.61, "c": 10.538}, "sites": [["Sr", "2g", 0, 0.5, 0.2466], ["Pd", "1a", 0, 0, 0], ["Pd", "1b", 0.5, 0.5, 0], ["Pd", "2g", 0, 0.5, 0.6176], ["Zn", "1c", 0.5, 0.5, 0.5], ["Sb", "1d", 0, 0, 0.5], ["Sb", "2g", 0, 0.5, 0.8686]], "relaxed_in": "r²SCAN", "before_relaxation": {"source": "a calculated one from the Alexandria database", "space_group": "P-4m2", "cell": {"a": 4.633, "c": 10.646}, "sites": [["Sr", "2g", 0, 0.5, 0.247], ["Pd", "1a", 0, 0, 0], ["Pd", "1b", 0.5, 0.5, 0], ["Pd", "2g", 0, 0.5, 0.6196], ["Zn", "1c", 0.5, 0.5, 0.5], ["Sb", "1d", 0, 0, 0.5], ["Sb", "2g", 0, 0.5, 0.8689]]}}, "notes_on_the_results": {"notes": ["The formation energy is relative to fcc Sr (ferromagnetic in r²SCAN, unlike the real metal; the moments lower that metal by about 8 meV per Sr atom), fcc Pd (ferromagnetic in r²SCAN, unlike the real metal; the moments lower that metal by about 10 meV per Pd atom), hcp Zn and rhombohedral Sb.", "No lower state came from starting with parallel or opposed spins."]}, "run_times": {"relaxation_and_ground_state": ["The learned potential PET-MAD, first guess at the structure, which DFT may not use (10 atoms): 16 s on 4 vCPUs (AMD EPYC).", "r²SCAN single point, 8 runs: from 13 s (10 atoms, 144 k-points, light settings) to 52 s (20 atoms, 72 k-points, spin-polarised, light settings) on 4 vCPUs (AMD EPYC), summing to 3.5 min.", "r²SCAN single point, 2 runs (20 atoms, 72 k-points, spin-polarised, light settings): 22 to 29 s each on 16 vCPUs (AMD EPYC).", "r²SCAN relaxation (10 atoms, 192 k-points, 5 steps): 15 s on 16 vCPUs (AMD EPYC).", "r²SCAN single point with band energies (10 atoms, 196 k-points, bands at 121 k-points): 22 s on 16 vCPUs (AMD EPYC).", "r²SCAN single point with density of states (10 atoms, 147 k-points, 1,176-point k-mesh for the density of states): 9 s on 16 vCPUs (AMD EPYC).", "r²SCAN+SOC single point with density of states (10 atoms, 147 k-points, 1,176-point k-mesh for the density of states): 46 s on 16 vCPUs (AMD EPYC).", "Together these used 53 vCPU-minutes."]}}